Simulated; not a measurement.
{"formula": "AgPbBrCl2", "space_group": "P2_1/m", "property": "relaxed structure and formation energy", "method": {"name": "r²SCAN+rVV10", "program": "dft"}, "notes": ["The values with spin–orbit coupling rest on a further run, with no atom moved. All the others leave it out. In our tests on four compounds of Pb, formation energies lay 0.12 eV per atom below measured enthalpies on average without the coupling, and 0.03 below with it.", "The hull is built from a list of measured and predicted phases of these elements, in the same method. Most of those were relaxed by a learned potential and then loosely by DFT, which in a few left the potential's cell as it was.", "In our tests the cohesive energies of 22 transition metals missed by 0.4 eV per atom on average, and a compound carries its elements' errors in proportion.", "Without spin–orbit coupling, which lowers free atoms of Tl, Pb, Bi and Po, the cohesive energy is too high.", "A label such as Cl1 counts that element's sites, in the structure's order.", "The formation energy is relative to fcc Ag, fcc Pb, solid Br₂ and Cl₂ molecules.", "Our list of phases has no other structure of this formula, so none was compared.", "r²SCAN+rVV10 puts Cu's and Ag's filled d levels too high, so such a compound's gap is typically 1 to 2 eV too narrow, and can close.", "With spin–orbit coupling a gap in r²SCAN+rVV10 is usually too narrow, so it needn't be nearer the real one than the gap without."], "caution": "Some of these results are doubtful; see the notes after them.", "values": {"formation_energy_eV_per_atom": -1.0, "energy_above_hull_meV_per_atom": 52, "cohesive_energy_eV_per_atom": 3.08, "band_gap_eV": 2.52, "gap_is_direct": true, "least_direct_gap_eV": 2.52, "density_g_per_cm3": 5.84, "volume_Å3_per_atom": 26.48, "magnetic_order": "none", "formation_energy_with_spin_orbit_eV_per_atom": -0.937, "band_gap_with_spin_orbit_eV": 2.32, "least_direct_gap_with_spin_orbit_eV": 2.32, "dimensions_of_bonding": 3, "is_polar": false, "nearest_neighbours_Å": {"Ag–Cl": 2.54, "Ag–Br": 2.71, "Pb–Cl": 2.82}, "neighbours": {"Ag": "2 Cl at 2.54 and 3.15 Å, 3 Br (2 at 2.71 and 1 at 2.98 Å) and 2 Ag at 3.13 Å", "Pb": "5 Cl (1 at 2.82, 2 at 2.87 and 2 at 2.92 Å) and 3 Br (2 at 3.48 and 1 at 3.54 Å)", "Br": "3 Ag (2 at 2.71 and 1 at 2.98 Å) and 3 Pb (2 at 3.48 and 1 at 3.54 Å)", "Cl1": "3 Pb (1 at 2.82 and 2 at 2.92 Å) and 1 Ag at 3.15 Å", "Cl2": "1 Ag at 2.54 Å and 2 Pb at 2.87 Å"}, "lowest_mixture_of_other_formulas": [{"formula": "PbCl2", "space_group": "Pnma", "share_of_atoms": 0.6, "formation_energy_eV_per_atom": -1.464, "structure_is_from": "the Materials Project"}, {"formula": "AgBr", "space_group": "Fm-3m", "share_of_atoms": 0.4, "formation_energy_eV_per_atom": -0.436, "structure_is_from": "the Materials Project"}], "energy_above_that_mixture_meV_per_atom": 52}, "structure": {"cell": {"a": 7.405, "b": 4.176, "c": 8.564, "beta": 91.47}, "sites": [["Ag", "2e", 0.0779, 0.25, 0.383], ["Pb", "2e", 0.3636, 0.25, 0.7962], ["Br", "2e", 0.7139, 0.25, 0.523], ["Cl", "2e", 0.3745, 0.25, 0.1252], ["Cl", "2e", 0.8866, 0.25, 0.1332]], "relaxed_in": "r²SCAN+rVV10", "before_relaxation": {"source": "a calculated one from the Alexandria database", "space_group": "P2_1/m", "cell": {"a": 8.201, "b": 4.207, "c": 8.784, "beta": 100.74}, "sites": [["Ag", "2e", 0.1717, 0.25, 0.3058], ["Pb", "2e", 0.3247, 0.25, 0.7895], ["Br", "2e", 0.7276, 0.25, 0.5058], ["Cl", "2e", 0.4116, 0.25, 0.1296], ["Cl", "2e", 0.887, 0.25, 0.131]]}}, "notes_on_the_results": {"notes": ["DFT reaches this structure both by itself and after a learned potential has taken the relaxation's first steps. No distortion of lower symmetry was looked for, except any that an order of spins or orbitals brings, so the crystal may be unstable against one.", "The crystal's relaxation moved far from the starting structure.", "Through its 3 Br and 2 Cl, Ag shares edges with 2 Ag and 5 Pb, and corners with 2 Ag (Ag–Br–Ag 101°) and 4 Pb. Through its 3 Br and 5 Cl, Pb shares faces with 2 Pb, edges with 5 Ag and 4 Pb, and corners with 4 Ag.", "No moments survive from a start with parallel spins.", "The band gap is direct, at the zone-boundary point k = (0, 0, 0.5). The valence bands are as high at Γ, to within 0.01 eV. Here k is in the reciprocal axes of the conventional cell."], "on_the_method": {"known_error": "On compounds with a large volume per atom in our tests, it missed measured formation enthalpies by 0.06 eV per atom and volumes by 1.7% on average. Its competing phases and elements may have used any of our builds. Put on one zero, their energies agreed within 0.13 meV per atom in nine of ten, but about one magnetic run in fifty ended in another state."}}, "run_times": {"relaxation_and_ground_state": ["The learned potential PET-MAD, first guess at the structure, which DFT may not use (10 atoms): 11 s on 4 vCPUs (AMD EPYC).", "r²SCAN+rVV10 single point, 3 runs (10 atoms): from 9 s (24 k-points) to 21 s (36 k-points, spin-polarised) on 4 vCPUs (Intel Xeon), summing to 51 s.", "r²SCAN+rVV10 relaxation, 3 runs (10 atoms): from 10 s (36 k-points, 2 steps) to 16 s (150 k-points, 2 steps) on 16 vCPUs (Intel Xeon), summing to 40 s.", "r²SCAN+rVV10 relaxation, 2 runs (10 atoms, 24 k-points): 17 s (3 steps) and 36 s (12 steps) on 4 vCPUs (Intel Xeon).", "r²SCAN+rVV10 single point with band energies (10 atoms, 36 k-points, bands at 80 k-points): 12 s on 16 vCPUs (Intel Xeon).", "r²SCAN+rVV10 single point with band energies, 2 runs (10 atoms, 36 k-points): 11 s (bands at 17 k-points) and 25 s (bands at 45 k-points) on 4 vCPUs (Intel Xeon).", "r²SCAN+rVV10+SOC single point with band energies, 2 runs (10 atoms, 24 k-points): 9 s (bands at 13 k-points) and 9 s (with a search for the band edges over many further k-points) on 16 vCPUs (Intel Xeon).", "Together these used 29 vCPU-minutes."]}}